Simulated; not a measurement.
{"formula": "CsNi2F6", "space_group": "Fd-3m", "property": "magnetic ground state among collinear orders", "method": {"name": "r²SCAN+U (U = 2.4 eV on Ni)", "program": "dft", "known_error": "On oxides and halides with a U in our tests, it told rightly whether a magnet has a net moment or is an antiferromagnet in 158 of 184, missed measured ordered moments by 0.3 μB on average, and gave an order to 10 of 11 that really have none. Its competing phases and elements may have used any of our builds. Put on one zero, their energies agreed within 0.13 meV per atom in nine of ten, but about one magnetic run in fifty ended in another state."}, "notes": ["The moments are spins alone, and a site's is that within a sphere whose radius is about 0.4 of its atom's shortest bond.", "The polarisation is averaged over about 0.1 eV."], "caution": "Some of these results are doubtful; see the notes after them.", "values": {"magnetic_order": "ferromagnetic", "kind_of_order_is_decided_in_this_method": true, "net_moment_μB_per_formula_unit": 3.0, "magnetisation_T": 0.27, "site_moments_μB": {"Ni": 1.45}, "spin_polarisation_at_fermi_level_percent": 100, "whole_band_gap_of_the_insulating_spin_eV": 4.33, "list_of_orders": [{"order": "parallel spins", "energy_meV_per_magnetic_atom": 0}, {"order": "spins opposed in 1/4 of the Ni–Ni pairs at 3.59 Å and half at 6.22 Å", "energy_meV_per_magnetic_atom": 49}, {"order": "spins opposed in 1/3 of the Ni–Ni pairs at 3.59 Å and 2/3 at 6.22 Å", "energy_meV_per_magnetic_atom": 65}, {"order": "spins opposed in 2/3 of the Ni–Ni pairs at 3.59 Å and 2/3 at 6.22 Å", "energy_meV_per_magnetic_atom": 105}]}, "structure": {"origin_choice": 2, "cell": {"a": 10.156}, "sites": [["Cs", "8a", 0.125, 0.125, 0.125], ["Ni", "16d", 0.5, 0.5, 0.5], ["F", "48f", 0.4319, 0.125, 0.125]], "relaxed_in": "r²SCAN+U (U = 2.4 eV on Ni)", "starting_structure": "a calculated one from the Materials Project"}, "ground_state": {"method": "r²SCAN+U", "program": "dft", "energy_above_hull_meV_per_atom": 0}, "notes_on_the_results": {"notes": ["By their coarse meshes of k-points, the list's energies can be several meV off.", "The crystal's relaxation began in space group Imma with 18 atoms in the primitive cell, and ended within 0.03 Å of the higher symmetry of space group Fd-3m.", "This is the lowest state found from six collinear starts. The list's distances and energies, per Ni, are from rougher runs with fewer k-points, on the structure relaxed from parallel spins. With the two compared states relaxed and with the full k-points, the best other state lies 28 meV per Ni higher. The list leaves out further states, from +131 up.", "The best other state, which lay at +49 meV per Ni in the rougher runs, has relaxed into a structure that differs from the ground state's by a strain of up to 2.8% and shifts of up to 0.10 Å. A start with parallel spins that is relaxed from there reaches no clearly lower form.", "The electrons with a U may settle in several states, and this is the lowest that a search found in this cell. A run that starts from free atoms' orbitals, with high parallel spins, ends instead in another metallic state with moments of 2.2 μB. That lies 27 meV per atom above the lowest state that a search of the orbitals finds, with both on a starting guess that a learned potential had relaxed and DFT hadn't.", "It is a half-metal, with its gap in the minority spin.", "The crystal comes out as a metal with its U, which suits insulators: a U favours moments, and an order of charges or orbitals that would open a gap can be missed."]}}